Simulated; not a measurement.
{"formula": "Sr2Al", "space_group": "C2/m", "property": "surface energy and work function", "of": {"face": "(0 0 1)", "termination": "Sr, with Sr at 0.78 Å and Al at 1.41 Å beneath it as cut"}, "method": {"name": "r²SCAN on a slab", "program": "dft", "known_error": "In our r²SCAN tests on four faces of Fe and Ni, work functions were 0.25 to 1.0 eV too low, and Fe's mean surface energy matched measurement; other magnets' are untested."}, "notes": ["The slab was started in the crystal's magnetic order, and no other was tried at the face.", "The surface stress is rough: in our test on one face of a metal, it went from 0.8 to 1.9 N/m with the mesh and the thickness.", "The cut breaks 18.1 Sr–Sr (4.17 to 4.35 Å) and 5.2 Sr–Al (3.72 Å) bonds per nm², for the two new faces together.", "The slab is bare and stoichiometric. A learned potential (PET-OMat) chose its cut and starting positions, from which r²SCAN relaxed it. A reconstruction may have been missed, and no other thickness was tried."], "caution": "Some of these results are doubtful; see the notes after them.", "structure": {"cell": {"a": 17.116, "b": 4.516, "c": 6.705, "beta": 101.85}, "sites": [["Sr", "4i", 0.0835, 0, 0.2918], ["Sr", "4i", 0.3417, 0, 0.1731], ["Al", "4i", 0.2653, 0, 0.6115]], "relaxed_in": "r²SCAN", "starting_structure": "a calculated one from the Alexandria database", "slab": {"atoms": 12, "thickness_A": 13.1, "surface_cell": {"a": 4.52, "b": 8.85, "gamma": 75.2}}}, "values": {"surface_energy_J_per_m2": 0.33, "work_function_eV": 2.52, "tensile_surface_stress_averaged_over_directions_N_per_m": 0.4, "outer_atoms_move_out_from_slab_middle_A": {"Sr": -0.1}}, "ground_state": {"method": "r²SCAN", "program": "dft", "energy_above_hull_meV_per_atom": 21, "magnetic_order": "ferromagnetic", "kind_of_order_is_decided_in_this_method": false}, "notes_on_the_results": {"notes": ["The atoms of so soft a crystal can stay where the learned potential left them, with forces under the limit, so the outer atoms' moves are unsure.", "The remaining notes are on the crystal's structure and ground state.", "The magnetic order is undecided, since a rougher run with opposed spins, which are slight within the atomic spheres, ended near or below parallel spins and wasn't followed up. DFT often gives a metal weak moments that the real one lacks, so this one's may not be real."]}, "run_times": {"this_property": ["The learned potential PET-OMat, first guess at the structure, which DFT may not use (6 atoms): 8 s on 4 vCPUs (AMD EPYC).", "The learned potential PET-OMat, screening and relaxations of candidate slabs, 3 runs (at most 96 atoms): from 22 s (1 face) to 2.0 min (13 faces) on 16 vCPUs, summing to 2.8 min.", "r²SCAN relaxation in a fixed cell, 3 runs (12 atoms, spin-polarised, cell with vacuum): from 65 s (48 k-points, 4 steps) to 2.8 min (64 k-points, 5 steps) on 16 vCPUs (Intel Xeon), summing to 5.9 min.", "r²SCAN single point, 6 runs (spin-polarised): from 87 s (12 atoms, 108 k-points, cell with vacuum) to 2.6 min (6 atoms, 840 k-points) on 16 vCPUs (Intel Xeon), summing to 13 min.", "Together these used 5.7 vCPU-hours.", "These runs were for 3 cuts of its faces together."]}}